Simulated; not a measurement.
{"fragment": "Ru(CH2CHCHCH)(PhEt)", "formula": "RuC12H15", "abbreviations": {"PhEt": "ethylbenzene, C8H10"}, "face": "Ru(0001)", "about": "Part of a network of reactions for the thermal atomic layer deposition of Ru on itself. The slab was cut from the crystal at rev-vdW-DF2's lattice (a = 2.711, c = 4.276 Å), and is 6.4 Å thick, with its lowest 50% of atoms held. In rev-vdW-DF2's tests of this slab with Cl, CO and an adatom, a finer k-mesh than the energies' moved an energy of adsorption by up to 0.01 eV (0.5%), a wider cell (where the site was the same) by 0.01 eV (0.6%), and more held layers by 0.07 eV (3.3%), where the percentages are of those energies' mean size.", "method": "Plane-wave PAW DFT. rev-vdW-DF2 made the structures and vibrations, from starts that learned potentials proposed, and r²SCAN+rVV10, optB88-vdW and RPBE are single points on those structures. optB88-vdW is close kin to rev-vdW-DF2, so their agreement shows little, and RPBE has no dispersion, so it binds large fragments too weakly. A star marks what is adsorbed. Each fragment is alone in its cell on a clean face, where a film that grows is crowded and rough. Energies are electronic, with no zero-point energy unless they say so. The slab is Ru100, with its lowest 50 atoms held, in a cell of 1.59 nm² by 25 Å, with a dipole correction. Its k-mesh is 2×2 shifted for structures and 3×3 shifted for energies, which are extrapolated from a Gaussian smearing of 0.2 eV. Each energy had a search for lower electronic states. rev-vdW-DF2's also tested for a magnet, and the other methods have spin only where it found one. Free molecules and solids were relaxed in rev-vdW-DF2 too, in cells and meshes of their own, and each method has one cutoff for them and the slab. Atoms count as bonded within 1.22 times the sum of their covalent radii plus 0.1 Å, and hollows of different stacking aren't told apart. Wavenumbers are with the slab held still, so by the reduced mass the stretch of a bond to one of its atoms is too low, by up to about half where that atom is much the lighter.", "search": "The learned potential PET-MAD relaxed 112 starts, which were made by docking it at random sites. It then tried 96 changes to the lowest. Another learned potential relaxed 144 more starts. DFT relaxed 4 of the proposed structures.", "known_errors": ["Against 9 binding energies of H, O and small molecules on Ru, Rh and Ir, derived from measurements, the mean absolute error was 0.33 eV (29% of the mean size) in rev-vdW-DF2, 0.49 (43%) in r²SCAN+rVV10, 0.33 (29%) in optB88-vdW and 0.29 (25%) in RPBE. In rev-vdW-DF2, all of them were too strong. RPBE's error is mostly that of NH₃ and two alkanes, which it binds too weakly or not at all. In rev-vdW-DF2, 7 differences between them of over 0.2 eV (0.61 on average) were 25% off, and 100% had the right sign. So rev-vdW-DF2 missed our pass mark (0.2 eV and 25%, with differences under 50% off and 85% right in sign). Trends between faces are barely tested. No measured case had a halogen, a precursor or a large ligand, or was on Mo or a compound.", "In all 26 whole reactions that were checked against tabulated enthalpies (of metal halides, carbonyls and RuO₄), all four methods put the way from the gaseous precursor to the film too far uphill, by a mean 1.6 to 1.9 eV a molecule (47% to 57% of the mean size). Their spread doesn't show this error, and how it's shared among the steps is unknown.", "A random 75 early fragments were searched again, about three times as hard and from another seed. In rev-vdW-DF2 that found a state over 0.1 eV lower (3% of a mean formation energy) in 6 of them, by at most 0.8 eV. The larger ones among them had had about 50 to 65 starts on PET-MAD, where later ones have 112."], "first_starts_that_became_something_else_on_PET-MAD": {"Ru(cyclo[C(CH2CH3)CHCCHCHCH])(CH2CHCHCH)* + H*": 2, "Ru(CH2CHCHC)(PhEt)* + H*": 2, "RuH(CH2CHCCH)(PhEt)*": 1, "Ru(cyclo[C(CH2CH3)CCHCHCHCH])(CH2CHCHCH)* + H*": 1, "others": 1}, "formation_energy_eV": {"reaction": "Ru(solid) + 12 CH4(g) → Ru(CH2CHCHCH)(PhEt)* + 16.5 H2(g)", "rev-vdW-DF2": 9.45, "r²SCAN+rVV10": 10.55, "optB88-vdW": 9.47, "RPBE": 13.55, "range": "4.10 eV, 38% of their mean size (1.10 eV without RPBE)", "signs": "agree"}, "in_rev-vdW-DF2": {"bonded": "Ru to 3 Ru; C to 2 Ru; H to 1 Ru; C to 1 Ru (×2)", "bonds_to_the_slab_Å": {"Ru1–Ru(s)": [2.57, 2.69, 2.75], "C20–Ru(s)": [2.1, 2.34], "H21–Ru(s)": [1.94], "C22–Ru(s)": [2.2], "C26–Ru(s)": [2.17]}, "own_bonds_Å": {"C2–C6": 1.52, "Ru1–C9": 2.3, "C6–C9": 1.51, "Ru1–C10": 2.28, "C9–C10": 1.43, "Ru1–C12": 2.24, "C10–C12": 1.42, "Ru1–C14": 2.23, "C12–C14": 1.43, "Ru1–C16": 2.26, "C14–C16": 1.42, "Ru1–C18": 2.28, "C9–C18": 1.43, "C16–C18": 1.42, "Ru1–C20": 2.17, "C20–H21": 1.16, "C20–C22": 1.47, "C22–C24": 1.44, "C24–C26": 1.43}, "bader_charge_e": -0.26, "bader_charges_e": {"Ru1": 0.42, "C2": 0.02, "C6": 0.05, "C9": -0.05, "C10": -0.09, "C12": -0.07, "C14": -0.07, "C16": -0.06, "C18": -0.08, "C20": -0.39, "C22": -0.12, "C24": -0.1, "C26": -0.15}, "work_function_eV": {"clean": 5.29, "with_it": 4.07}, "d_band_centre_of_the_bonded_atoms_when_clean_eV": -1.46, "largest_move_of_a_slab_atom_Å": 0.07, "wavenumbers_cm-1": "41 50 61 68 89 101 108 140 160 166 227 250 259 266 294 301 316 392 396 405 416 437 449 524 529 591 605 629 706 738 742 768 796 844 851 863 869 912 917 930 935 966 975 991 1015 1026 1051 1067 1096 1130 1138 1170 1181 1207 1245 1269 1322 1340 1360 1370 1378 1393 1398 1419 1435 1439 1445 1471 1501 2292 2856 2913 2924 2987 2988 3003 3009 3012 3068 3082 3085 3090 3107 3111", "poses_and_their_eV_above_it_on_the_structures_mesh": [["Ru to 3 Ru; C to 2 Ru; H to 1 Ru; C to 1 Ru (×2)", 0.0], ["Ru to 3 Ru; C to 2 Ru; H to 1 Ru; C to 1 Ru (×3)", 0.02], ["Ru to 3 Ru; C to 2 Ru; H to 1 Ru; C to 1 Ru (×3)", 0.06], ["Ru to 3 Ru; C to 2 Ru; C to 1 Ru (×3)", 0.25]], "structure_Å": "Ru1 0.00 0.00 2.17; C2 -1.16 -3.72 3.72; H3 -1.80 -4.61 3.65; H4 -0.45 -3.77 2.88; H5 -0.60 -3.79 4.67; C6 -2.01 -2.46 3.65; H7 -2.62 -2.47 2.72; H8 -2.75 -2.45 4.47; C9 -1.29 -1.14 3.70; C10 -1.98 0.05 3.30; H11 -2.99 -0.04 2.88; C12 -1.36 1.32 3.36; H13 -1.89 2.20 2.99; C14 -0.04 1.45 3.87; H15 0.45 2.42 3.89; C16 0.63 0.29 4.32; H17 1.67 0.36 4.67; C18 0.03 -1.00 4.22; H19 0.59 -1.88 4.53; C20 2.11 0.16 1.70; H21 2.29 1.29 1.89; C22 3.32 -0.55 2.14; H23 4.09 0.04 2.66; C24 3.47 -1.98 2.21; H25 4.47 -2.31 2.51; C26 2.44 -2.97 2.22; H27 2.72 -3.94 2.64; H28 1.43 -2.64 2.47; Ru(s) -1.47 -0.67 0.02; Ru(s) 1.20 -0.66 -0.01; Ru(s) -0.13 1.73 0.05; Ru(s) 2.61 1.71 0.02; Ru(s) 3.97 -0.67 0.04; Ru(s) 2.61 -3.03 0.05"}, "run_times": ["a search for a fragment's poses with the learned potential PET-MAD (128 atoms): 1,244 s on 16 vCPUs (AMD EPYC).", "relaxations with a learned potential, and not DFT (128 atoms): 42 s on one shared H100.", "rev-vdW-DF2 relaxation of a slab, 5 runs (100 to 128 atoms): 82 to 1,034 s each on 16 vCPUs (AMD EPYC).", "rev-vdW-DF2 single point on a slab, with a search for lower electronic states, 4 runs (100 to 128 atoms): 47 to 1,438 s each on 16 vCPUs (AMD EPYC).", "r²SCAN+rVV10 single point on a slab, with a search for lower electronic states, 2 runs (100 to 128 atoms): 266 to 499 s each on 16 vCPUs (AMD EPYC).", "optB88-vdW single point on a slab, with a search for lower electronic states, 2 runs (100 to 128 atoms): 78 to 183 s each on 16 vCPUs (AMD EPYC).", "RPBE single point on a slab, with a search for lower electronic states, 2 runs (100 to 128 atoms): 54 to 147 s each on 16 vCPUs (AMD EPYC).", "rev-vdW-DF2 force constants of an adsorbate by finite differences in the DFT code, 5 runs (128 atoms): 1,314 to 1,780 s each on 16 vCPUs (AMD EPYC)."]}